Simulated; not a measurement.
{"formula": "InGa5As4", "space_group": "R3m", "property": "Seebeck coefficient against doping and temperature", "of": {"carriers": "holes"}, "method": {"name": "Boltzmann equation at a constant relaxation time, on HSE06's bands with spin–orbit coupling, as our own script fitted them to its levels and r²SCAN's", "program": "The DFT code and BoltzTraP2 26.3.1", "known_error": "In our tests on five undoped semimetals at 300 K, it had the wrong sign in two, and missed the measured coefficients by 8 to 79 μV/K, while it gave another, Fe₂VAl, a false gap of about 1 eV. In later tests with the DFT code on ScAs and WSi₂, whose bands overlap by over 1 eV, it had the right signs, and missed their small coefficients by up to 7 μV/K. Our only test on a doped crystal whose bands overlap by over 0.1 eV in r²SCAN was Cu₃SbSe₄, which is really a semiconductor, and there it missed measured coefficients by up to 370 μV/K. Our checks add no k-points between the lines that a note describes, so a value can occasionally be off by several times what they show, above all where many bands cross near an edge, as in a supercell."}, "notes": ["Each mass is that of one parabolic band with as many holes and the same conductivity or Seebeck coefficient. Those are of the holes alone, and count the undoped crystal's own among them.", "While one sign of carrier conducts, the coefficient depends on how the relaxation time changes with energy, and not on its length. The second set of values has scattering in proportion to the density of states, which in doped crystals missed measurements by more, nearly always falling short, and sometimes had the wrong sign. Among undoped semimetals it had the measured sign in CoSi, NbP, NbAs, TaAs and ScAs, but on r²SCAN's bands not in Fe₂VAl.", "Doping only moves the Fermi level in the static crystal's bands, which is crude at 10²¹ per cm³. Phonon drag and polarons are left out, and whether the crystal can be so doped or so heated isn't calculated."], "caution": "Some of these results are doubtful; see the notes after them.", "structure": {"cell": {"a": 3.966, "c": 51.938}, "sites": [["In", "3a", 0, 0, 0], ["Ga", "3a", 0, 0, 0.0508], ["Ga", "3a", 0, 0, 0.24], ["Ga", "3a", 0, 0, 0.4475], ["Ga", "3a", 0, 0, 0.6363], ["Ga", "3a", 0, 0, 0.8437], ["As", "3a", 0, 0, 0.1931], ["As", "3a", 0, 0, 0.4006], ["As", "3a", 0, 0, 0.5897], ["As", "3a", 0, 0, 0.7968]], "relaxed_in": "r²SCAN+rVV10", "starting_structure": "a calculated one from the Materials Project"}, "values": {"net_doping_per_cm3": [1e+18, 1e+19, 1e+20, 1e+21], "seebeck_coefficient_microvolt_per_K": {"300 K": [0, 0, 0, 2], "600 K": [0, 0, 0, 3], "900 K": [-1, -1, 0, 4]}, "seebeck_coefficient_with_scattering_by_density_of_states_microvolt_per_K": {"300 K": [-30, -30, -27, -3], "600 K": [-44, -44, -44, -18], "900 K": [-48, -49, -50, -37]}, "seebeck_coefficient_by_axis_microvolt_per_K": {"a": {"300 K": [-2, -2, -2, 0], "600 K": [-3, -3, -3, -1], "900 K": [-4, -4, -4, -1]}, "c": {"300 K": [92, 90, 78, 30], "600 K": [129, 128, 118, 61], "900 K": [151, 150, 142, 85]}}, "conductivity_over_relaxation_time_1e18_per_ohm_m_s": {"300 K": [210, 210, 210, 210], "600 K": [210, 210, 210, 210], "900 K": [210, 210, 210, 210]}, "conductivity_over_relaxation_time_by_axis_1e18_per_ohm_m_s": {"a": {"300 K": [300, 300, 300, 300], "600 K": [300, 300, 300, 300], "900 K": [310, 310, 300, 300]}, "c": {"300 K": [11, 11, 14, 37], "600 K": [12, 12, 15, 37], "900 K": [13, 13, 15, 37]}}, "undoped_seebeck_coefficient_microvolt_per_K": {"300 K": 0, "600 K": 0, "900 K": -1}, "undoped_seebeck_coefficient_with_scattering_by_density_of_states_microvolt_per_K": {"300 K": -30, "600 K": -44, "900 K": -48}, "undoped_seebeck_coefficient_by_axis_microvolt_per_K": {"a": {"300 K": -2, "600 K": -3, "900 K": -4}, "c": {"300 K": 92, "600 K": 129, "900 K": 151}}, "undoped_conductivity_over_relaxation_time_1e18_per_ohm_m_s": {"300 K": 210, "600 K": 210, "900 K": 210}, "undoped_conductivity_over_relaxation_time_by_axis_1e18_per_ohm_m_s": {"a": {"300 K": 300, "600 K": 300, "900 K": 310}, "c": {"300 K": 11, "600 K": 12, "900 K": 13}}, "undoped_carriers_of_each_sign_per_cm3": {"300 K": 2e+21, "600 K": 2e+21, "900 K": 2e+21}, "fermi_level_below_the_valence_band_top_eV": {"300 K": [2.36, 2.37, 2.38, 2.54], "600 K": [2.35, 2.35, 2.38, 2.53], "900 K": [2.34, 2.34, 2.36, 2.53]}, "conductivity_mass_in_electron_masses": {"300 K": [0.58, 0.59, 0.59, 0.67], "600 K": [0.59, 0.59, 0.6, 0.67], "900 K": [0.59, 0.59, 0.6, 0.67]}, "seebeck_mass_in_electron_masses": {"300 K": [0.3, 0.3, 0.33, 0.57], "600 K": [0.26, 0.27, 0.3, 0.53], "900 K": [0.25, 0.25, 0.28, 0.49]}, "highest_power_factor_over_relaxation_time_1e10_W_per_m_K2_s": {"300 K": 0.073, "600 K": 0.2, "900 K": 0.27}, "doping_at_that_power_factor_per_cm3": {"300 K": 1e+21, "600 K": 1e+21, "900 K": 1e+21}, "seebeck_coefficient_at_that_power_factor_microvolt_per_K": {"300 K": 2, "600 K": 3, "900 K": 4}, "overlap_of_these_bands_eV": 3.48}, "ground_state": {"method": "r²SCAN+rVV10", "program": "dft", "energy_above_hull_meV_per_atom": 61, "magnetic_order": "none"}, "notes_on_the_results": {"notes": ["The bands are r²SCAN's, corrected by a fit to HSE06's own levels at 35 k-points. Near the edges the fit misses a point that is left out of it by about 4 meV, on average.", "The bands have an overlap of 3.48 eV. A narrow gap or an overlap can change much with the method, and these results with it.", "The sums count the calculated bands' states within 1.2 eV of the band edges, with BoltzTraP2's limit on the Fermi function's argument (fd._FD_XMAX) set to 60. For the second set, our script finds the mean squared velocity at each energy in bins of 0.005 meV, on up to eight randomly shifted k-meshes.", "BoltzTraP2 interpolated the bands from 4,144 k-points that symmetry leaves distinct, and misses further points in and around the overlap by about 1 meV. The crystal's lattice planes lie up to 17.3 Å apart, so each k-point near a band edge was put on a line of 16 across the zone, at right angles to those planes. As a check, the sums were repeated with lines of half as many, and with a Fourier series that is smoother from one line to the next, and on a coarser mesh of the interpolated bands, each time with other random shifts. That changes the given tables of Seebeck coefficients and conductivities by 1% or less, with a coefficient's size taken as at least 86 μV/K and at most 500.", "If the real crystal has a gap, even HSE06 may leave it too narrow or closed, since the structure was relaxed without one, which can move the bonds that set it.", "The undoped crystal's own electrons and holes change the coefficient by 10 μV/K or more up to 10²⁰ per cm³ at 300 K, up to 10²⁰ at 600 K and up to 10²⁰ at 900 K, and the second set's often at heavier doping and lower temperature too. Those values, of which some even have their sign reversed, hang on the overlap, and on giving electrons and holes the same relaxation time.", "The undoped values hang on the overlap, and the coefficient above all on the assumption that electrons and holes have the same relaxation time.", "The values without an axis are for grains of all orientations side by side. It can conduct under 5% as well along c as it does at best, so the coefficient there is of little use, and a few carriers of the other sign can set it.", "The highest power factor is sought among the dopings of 10¹⁷ to 10²¹ per cm³ that give the coefficient the carriers' own sign, and leave the Fermi level within 0.5 eV of the overlap. At 300, 600 and 900 K it is still rising at one of those limits. At 300, 600 and 900 K its coefficient is under 100 μV/K in size, so the carriers' own conduction of heat would leave a poor thermoelectric."]}, "run_times": {"this_property": ["r²SCAN single point, 2 runs (10 atoms): 6 s (49 k-points) and 23 s (400 k-points) on 4 vCPUs (AMD EPYC).", "r²SCAN single point with band energies (10 atoms, 200 k-points, bands at 148 k-points): 13 s on 16 vCPUs (AMD EPYC).", "r²SCAN+SOC single point with band energies, 12 runs (10 atoms, 256 k-points): from 30 s (bands at 15 k-points) to 89 s (bands at 84 k-points) on 16 vCPUs (Intel Xeon), summing to 12 min.", "Gaussian-process model of a hybrid's correction to the bands, 3 runs: 1 to 2 s each on 4 vCPUs (AMD EPYC), summing to 4 s.", "HSE06+SOC single point with band energies, 3 runs (10 atoms, 25 k-points, light settings): from 6.5 min to 19 min (both of those: bands at 9 k-points) on 16 vCPUs (Intel Xeon), summing to 33 min.", "r²SCAN+SOC single point with band energies, 34 runs (10 atoms, 256 k-points): from 60 s to 5.8 min (both of those: bands at 102 k-points) on 16 vCPUs (Intel Xeon), summing to 85 min.", "BoltzTraP2, band interpolation and Boltzmann transport, 2 runs (10 atoms, 38 bands, 4,144 irreducible k-points): 3.8 to 4.0 min each on 16 vCPUs (AMD EPYC).", "BoltzTraP2, band interpolation and Boltzmann transport, 2 runs (10 atoms, 38 bands): 2.9 min (4,144 irreducible k-points) and 3.0 min (2,088 irreducible k-points) on 4 vCPUs (AMD EPYC).", "Together these used 37 vCPU-hours."]}}